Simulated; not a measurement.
{"formula": "Y2CuSn", "space_group": "P2_1/m", "property": "Mössbauer parameters", "of": {"nucleus": "119Sn"}, "method": {"name": "r²SCAN", "program": "dft", "known_error": "In our tests its isomer shifts missed 27 measured ones by 0.12 mm/s on average, and its splittings were typically a quarter off, and too large for tin(II)."}, "notes": ["The parameters are for atoms at rest. Velocities are for the γ ray of 23.87 keV. The splitting has the sign of eQVzz, for the excited level's tabulated quadrupole moment Q of −132 mb (Stone, IAEA, INDC(NDS)-0833, 2021).", "The hyperfine field rests on the calculated magnetic order, leaves out its orbital and dipolar parts, and isn't given as a value. At Sb in Pd₂MnSb it was 15% too large (Phys. Rev. C 13, OSTI 7362589).", "The isomer shift is against CaSnO₃ or SnO₂, from the density at the nucleus by a straight line that is fitted to the measured shifts of 27 sites. How well it ranks similar crystals hasn't been tested.", "Spin–orbit coupling is left out, which can move the gradients at and beside Sn. In our tests it moved some heavy elements' by next to nothing, and Bi's in Bi₂Se₃ by over half.", "The gradients are those of the magnetic state, whose order, uneven filling of the orbitals or slight distortion can give a site a gradient or an asymmetry that the structure's symmetry forbids.", "The remaining notes are on the crystal's structure and ground state.", "r²SCAN can give a metal moments that are too large, or that the real one lacks, and can choose the wrong order."], "structure": {"cell": {"a": 6.11, "b": 4.322, "c": 7.955, "beta": 109.47}, "sites": [["Y", "2e", 0.2028, 0.25, 0.4423], ["Y", "2e", 0.205, 0.25, 0.9065], ["Cu", "2e", 0.6421, 0.25, 0.2852], ["Sn", "2e", 0.652, 0.25, 0.7896]], "relaxed_in": "r²SCAN", "starting_structure": "a calculated one from the Alexandria database"}, "values": {"sites": {"Sn": {"isomer_shift_mm_per_s": 1.75, "quadrupole_splitting_mm_per_s": 0.23, "Vzz_1e21_V_per_m2": -2.63, "asymmetry": 0.44, "Vzz_axis": "at 52° to its shortest bond (to Cu)", "contact_hyperfine_field_T": null}}}, "ground_state": {"method": "r²SCAN", "program": "dft", "energy_above_hull_meV_per_atom": 75, "magnetic_order": "ferromagnetic"}, "notes_on_the_results": {"notes": ["At Sn the calculation gives a contact hyperfine field of −3.1 T, counted as positive along the crystal's net spin moment.", "By Löwdin's projections, Sn's valence shell holds 1.38 s and 3.50 p electrons, of which the p orbital along the axis of Vzz holds 1.18 electrons, and the two across it 1.16 each on average. These counts move charge from anions to cations, so they compare only between sites with like neighbours, and to about 0.03 electron. In our tests an imbalance of under 0.2 electron followed the gradient poorly. In a few test crystals an s electron was worth about +3.6 mm/s of shift, and a p electron −0.4."]}, "run_times": {"this_property": ["r²SCAN single point with electric field gradients, 2 runs (8 atoms, spin-polarised): 1.8 min (1,960 k-points) and 2.2 min (960 k-points) on 16 vCPUs.", "r²SCAN single point (8 atoms, 480 k-points, spin-polarised): 25 s on 16 vCPUs (AMD EPYC).", "Together these used 70 vCPU-minutes."]}}